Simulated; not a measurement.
{"formula": "CeCdAsO", "space_group": "P4/nmm", "property": "orbital make-up of the electronic states", "method": {"name": "r²SCAN, with Löwdin's projections of the states", "program": "our DFT code", "known_error": "In our tests on 61 crystals, our DFT code and VASP agreed within 0.05 eV on a centre and 1 point on a share nine times in ten, but another choice of orbitals often changes a share by 10 to 60% of itself, and typically moves a centre by 0.1 eV, or by 0.3 for an early metal's d and 0.7 for a metal's p."}, "notes": ["Our DFT code projects the states on free atoms' orbitals, made orthogonal by Löwdin's method, and our own script averages over energy, so counts and shares are approximate.", "A shell's centre is the mean energy of the middle 80% of its filled states, over all its element's atoms, and its marks are the means around their 10% and 90% points. Its count includes its share of the bonds, so a formally empty shell has one too.", "What a shell has below the lowest energy that is counted, as in the 2s bands of N, O and F, is left out, so its count can be short.", "In our tests against measurement (in arXiv:1505.05245 and arXiv:2007.11150), r²SCAN put the d states of Zn and Cd 1.6 to 3.2 eV too high.", "Energies are from the valence-band top, and states are counted down to −12 eV, or −17 for Cd 4d and As 4s. A shell may have gaps between its marks, so its centre is a mean and needn't be a level. Weight in a distant band can pull a mark far out, and the centre too.", "The shares of the highest filled and the lowest empty state are means over any states that are degenerate with them. Those within 0.3 eV can differ, since a flatter band nearby can outweigh that state.", "The rest of the states lies in shells that aren't named, such as most elements' outer s, or in no orbital, as between the atoms. Most metals' empty p shells aren't projected on, so their neighbours' counts and shares take in part of that weight.", "The d shell of Ce is wide enough to take in part of the neighbours' states, so its weight in the filled states can be too high.", "These states are calculated without spin–orbit coupling, which would split Ce 4f.", "The remaining notes are on the crystal's structure and ground state.", "r²SCAN leaves the 4f electron of trivalent Ce at the Fermi level, which can make an insulator a metal. A partly filled 4f shell has several states in r²SCAN, and a calculation can end in one that is up to 0.1 eV per atom above the lowest.", "Beside the open 4f shell of trivalent Ce, Eu or Yb, the gap in r²SCAN usually opens at the 4f levels, and was 4 to 8 times too narrow in our tests on five oxides.", "r²SCAN can choose the wrong magnetic order, or give one to a crystal that really has none."], "caution": "The crystal's structure or ground state is in some doubt; see the notes after the results.", "values": {"filled_shells": {"Ce 5d": {"electrons_per_atom": 1.3, "centre_eV": -4.68, "lower_mark_eV": -7.0, "upper_mark_eV": -2.3}, "Ce 4f": {"electrons_per_atom": 1.2, "centre_eV": -0.46, "lower_mark_eV": -3.9, "upper_mark_eV": 0.0}, "Cd 4d": {"electrons_per_atom": 10.0, "centre_eV": -9.79, "lower_mark_eV": -10.6, "upper_mark_eV": -9.3}, "As 4s": {"electrons_per_atom": 1.7, "centre_eV": -11.24, "lower_mark_eV": -12.1, "upper_mark_eV": -7.0}, "As 4p": {"electrons_per_atom": 4.3, "centre_eV": -2.96, "lower_mark_eV": -5.7, "upper_mark_eV": -1.4}, "O 2p": {"electrons_per_atom": 4.7, "centre_eV": -4.61, "lower_mark_eV": -5.3, "upper_mark_eV": -3.6}}, "shares_within_0.3_eV_of_the_valence_band_top_percent": {"Ce 4f": 95, "Ce 5d": 1, "As 4p": 1, "O 2p": 1, "the rest": 1}, "shares_within_0.3_eV_of_the_conduction_band_bottom_percent": {"Ce 4f": 83, "Ce 5d": 8, "As 4p": 2, "As 4s": 1, "the rest": 5}, "shares_of_the_highest_filled_state_percent": {"Ce 4f": 94, "As 4p": 3, "O 2p": 2, "Ce 5d": 1, "the rest": 1}, "shares_of_the_lowest_empty_state_percent": {"Ce 4f": 66, "Ce 5d": 16, "As 4p": 1, "the rest": 16}}, "structure": {"origin_choice": 2, "cell": {"a": 4.194, "c": 9.238}, "sites": [["Ce", "2c", 0.25, 0.25, 0.3769], ["Cd", "2a", 0.75, 0.25, 0], ["As", "2c", 0.25, 0.25, 0.8061], ["O", "2b", 0.75, 0.25, 0.5]], "relaxed_in": "r²SCAN", "starting_structure": "a measured one from the Crystallography Open Database"}, "ground_state": {"method": "r²SCAN", "program": "our DFT code", "energy_above_hull_meV_per_atom": 0, "magnetic_order": "antiferromagnetic", "kind_of_order_is_decided_in_this_method": false}, "notes_on_the_results": {"notes": ["The remaining notes are on the crystal's structure and ground state.", "The magnetic order is undecided, since the states that were compared may fill their orbitals differently.", "In its magnetic order, a distortion strains the crystal by up to 0.2% and shifts atoms by up to 0.03 Å, which is averaged out in the structure that is given."]}, "run_times": {"this_property": ["Our DFT code, r²SCAN single point with density of states (16 atoms, 112 k-points, 546-point k-mesh for the density of states, spin-polarised): 2.6 min on 16 vCPUs (AMD EPYC)."]}}